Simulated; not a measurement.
{"film": "Ir", "face": "Ir(111)", "precursor": "Ir(acac)3", "co_reactants": ["SiH(CH3)3"], "abbreviations": {"Hacac": "acetylacetone (enol), C5H8O2", "acac": "acetylacetonate, C5H7O2"}, "about": "A calculated cycle of thermal atomic layer deposition (ALD), in growth on one face of the film itself, so it says nothing of nucleation on another material. Its values are calculated, and use a measurement only where they say so. The precursor and the process may never have been tried, and volatility wasn't calculated. * marks an adsorbed species, (g) a gas and (s) a solid. Formulas show which atoms are joined, and no multiple bonds.", "caveat": "In rev-vdW-DF2's tests of this slab with Cl, CO and an adatom, a finer k-mesh than the energies' moved an energy of adsorption by up to 0.02 eV (1.0%), a wider cell (where the site was the same) by 0.05 eV (2.3%), and more held layers by 0.06 eV (2.9%), where the percentages are of those energies' mean size.", "series": ["Thermal ALD on Ir(111) with SiH(CH3)3, in which the metal's precursor changes", "Thermal ALD on Ir(111) from Ir(acac)3, in which the co-reactant changes", "Thermal ALD from Ir(acac)3 and SiH(CH3)3, in which the film or its face changes"], "conditions": "Ir(acac)3 at 10 Pa for 2 s, then SiH(CH3)3 at 100 Pa for 10 s, each followed by 5 s in vacuum.", "method": {"slab": "The slab was cut from the crystal at rev-vdW-DF2's lattice (a = 3.859 Å), and is 11.1 Å thick, with its lowest 67% of atoms held.", "dft": "Plane-wave PAW DFT in our DFT code. Each adsorbed fragment and each step was calculated alone on a slab about 11 to 14 Å wide. Learned potentials proposed poses and paths, and rev-vdW-DF2 gave the structures and the adsorbates' harmonic vibrations. r²SCAN+rVV10, optB88-vdW and RPBE are single points on those. optB88-vdW is close kin to rev-vdW-DF2, so their agreement shows little. RPBE has no dispersion, and can leave a molecule unbound on those structures, which acts as a false barrier to its landing, so its kinetics means little for bulky precursors.", "network": "The steps were listed by rule: the loss of each ligand, the scissions of small fragments, chosen transfers of H and of ligands, and the ways to volatile products. A step outside that list may be faster. A metal complex or silane that any of our cycles doses is taken only in the pose in which it lands, even where a step makes it on the face. Some have a form that is lower by 0.2 to about 2 eV, so such a step can be far too slow. A larger ligand breaks down only by the one or two routes that a rough search with the learned potential PET-MAD found easiest, and takes H in one order. That choice matters: for one Ru precursor, adding other cycles' carbon fragments cut the growth 7 to 600 times, and the precursor's own deposition thousands of times.", "rates": "Harmonic transition-state theory, on the adsorbates' own modes less a saddle's lowest, with those under 50 cm⁻¹ raised to that, and ideal gases with their full entropy. There's no tunnelling, and equivalent paths count once. Diffusion and a molecule's landing in its adsorbed state are assumed to have no barrier. An atom joins or leaves a solid, with no barrier, as a bare adatom. On a flat face a lone one usually lies well above the solid, so the last ligand may leave more easily at a real step or island. A metal atom can also do so with one of the face's O, as at a kink, and in a further run with one halogen. Either can give etching, which may or may not be real. Where DFT's layers of a compound film's own elements, or of Al or Zn, gather into islands, atoms also pass straight between those and the solids, which can speed etching as well as growth, though a step's values are a lone adatom's. Other atoms first have to leave theirs.", "simulation": "Our own mean-field rate equations, with 15 sites a nm² and nothing fitted to measurements, ran from the clean face for up to 100 cycles. Residues can go on building up for thousands, so even a growth that isn't marked as still changing may later fall, or stop. By-products never return, one with a metal, Si or B but no C or H leaves no faster than its vapour pressure in that functional allows (where it isn't also a reactant, and the calculated solids and 100 Pa of O2 can make it up; RPBE's is often many powers of ten above the others', and can give false etching), and the face keeps its structure. In a cycle, residues stay on top and block the face, and a solid that their chemical potentials favour is only noted. The precursor was also run by itself, on the steps that all its cycles on this face share, and once more with its metal's carbides, nitrides, oxides and phosphides free to grow and one atomic layer of the film within reach. Any carbon of its own can also become graphite, with no barrier, in a third such run, and in no other. In those three its own O, and its N except on a nitride, are crowded as its other fragments are. No other solid has a surface of its own, so the model can miss the growth of an oxide that ends a real window. The cycles ended sooner only where they repeated exactly, or were very slow to integrate. Any others are marked as still changing if their deposit varied by over 5% plus 0.005 atoms a nm² in the last 30, unless they swing. A swing's mean can depend on the time steps. Si or B that nothing takes up stays adsorbed, so its dose limits itself by assumption. Bare foreign adatoms that are under 1e-20 a site name no solid, unless the face also holds islands of them, or bare carbon chains.", "crowding": "A fragment's binding weakens as in DFT's layers of it, or of one with the same two or more atoms other than H, and steeply beyond the densest, which a small cell can make too sharp for a large ligand. Any other, and NH3, is raised by the layer's spreading pressure times its van der Waals footprint, and if it's volatile by at most its binding. Any attraction in DFT's layers is left out, unless single atoms gather into islands. A gas with a calculated vapour pressure counts as volatile above 1e-4 Pa, a sharp switch that can itself start or stop the growth. Only this cycle's own layers lend their curves, so another cycle on this face may crowd the same fragment differently. A molecule that may lie on top of the layer takes almost no room, so one that evaporates slowly can pile up past a layer. A metal complex's saddle is raised as its reactants are, and any other by the mean of its two sides. There are no hydrogen bonds between unlike species, so NH3 and H2O are hindered too much. In 5678 of our rev-vdW-DF2 calculations of a fragment or a saddle in a layer of another, made after this rule was chosen, the mean rise was 0.52 eV, and 0.80 eV by this rule, whose mean error was 0.50 eV (77% of the rises' mean size). 40% of those layers were of O, CO, Cl or F, and 75% on pure metals. A full layer can jam, since a step's products need their whole size in it, which can give a false lack of growth. Growth can be very sensitive to those sizes: making one residue 7% smaller cut one cycle's a hundredfold, and giving fragments that differ only in H their own sizes, in place of one, moved some onsets by over 200 K, in several functionals alike. The model also assumes that H crowds only H, that bare metal atoms crowd only each other, that a co-reactant's own O, N, halogen, Si, B, Al or Zn species crowd only each other (but for O beside a halide or oxide precursor), and that all the rest crowd each other. In DFT's layers those groups do crowd each other. The assumption stands in for a real layer's defects and for reactions on top of it, so the groups' amounts can add up to more than a real face holds. One further run has a single group. Where a layer was calculated in two cells, and its lone fragment binds more strongly in the wider one than in the narrower, that gain is left out, as is any smaller repulsion."}, "checks_against_measurements": ["This model missed our pass mark against published processes (70% of each outcome right, and temperatures within 50 K, better than guessing their median and 75% in order). So did an earlier version, whose cases guided its changes. It ran at its own doses, on flat faces, and is fitted to no case, but wasn't built blind to any. Growth counted, self-limited or not, at any temperature that the paper tried, unless one foreign solid stayed favoured. The figures are rev-vdW-DF2's. Its new cases are too few for a pass. Of 6 processes that grew the metal, it grew it in 3, but all of those are just old cases with one more dose. In 6 that grew an oxide or a nitride, it grew no metal, but nothing else either. For 7 precursors, its temperatures of decomposition were a mean 219 K from the published ones (42% of the absolute temperature; +162 K with its sign), or 120 K (23%; +40 K) if their carbon can become graphite, against 85 K for guessing their median. Many of the published ones are only upper bounds, and one is disputed. On the old cases, which are no test of the changes, it grew the metal in 19 of the 24 that did (RPBE in 4, and rev-vdW-DF2 in 2 if every adsorbate crowds every other), and wrongly in 3 of the 11 that didn't. It was off by 78 K (16%; +58 K) in 18 lowest reported temperatures of growth, against 47 K for guessing, and by 267 K (50%; +255 K) in 8 of decomposition, or 126 K (24%; +37 K) with graphite, against 86 K. Temperatures outside 50 to 650 °C count as those ends, and without graphite 9 of the 15 precursors didn't decompose below 650 °C. Most of the processes that grew the metal burn the ligands of Ru, Rh or Ir, and none confirms the model's growth from a chloride, or of a silicide or an aluminide.", "Against the tabulated enthalpies of 26 whole reactions of 12 precursors (halides, carbonyls and RuO₄), for each molecule of precursor, the mean absolute error was 1.57 eV (47% of the mean size) in rev-vdW-DF2, 1.59 (47%) in r²SCAN+rVV10, 1.94 (57%) in optB88-vdW and 1.76 (52%) in RPBE. Every one was too far uphill in every method, so the methods' spread doesn't show this error. VASP repeated three of them in all but RPBE, and was a further 0.05 to 0.36 eV uphill (2% to 13% of the error). In rev-vdW-DF2, 93 differences between them of over 0.3 eV (5.1 on average) were 15% off, and 95% had the right sign. So rev-vdW-DF2 missed our pass mark (0.5 eV and 15%). For 3 that burn two precursors' ligands, the mean absolute error was 5.53 eV (8.9% of the mean size) in rev-vdW-DF2, 4.46 (7.1%) in r²SCAN+rVV10, 5.67 (9.1%) in optB88-vdW and 4.88 (7.8%) in RPBE. So rev-vdW-DF2 missed our pass mark (the same).", "Against 15 barriers of small molecules on Ru, Rh, Ir and NiAl, derived from measurements (three are those of functionals that match molecular beams, one of them RPBE), the mean absolute error was 0.41 eV (46% of the mean size) in rev-vdW-DF2, 0.50 (55%) in r²SCAN+rVV10, 0.35 (39%) in optB88-vdW and 0.16 (18%) in RPBE. On average rev-vdW-DF2 put the 7 from the gas 0.56 eV (77%) too low, the 5 splittings on the surface 0.29 eV (31%) too low and the 3 recombinations 0.28 eV (22%) too high. In rev-vdW-DF2, 29 differences between them of over 0.2 eV (0.87 on average) were 58% off, and 86% had the right sign. So rev-vdW-DF2 missed our pass mark (0.2 eV and 25%, with differences under 50% off and 85% right in sign). RPBE met it. Trends between faces are barely tested. No measured case had a halogen, a precursor or a large ligand, or was on Mo or a silicide.", "Against 9 binding energies of H, O and small molecules on Ru, Rh and Ir, derived from measurements, the mean absolute error was 0.33 eV (29% of the mean size) in rev-vdW-DF2, 0.49 (43%) in r²SCAN+rVV10, 0.33 (29%) in optB88-vdW and 0.29 (25%) in RPBE. In rev-vdW-DF2, all of them were too strong. RPBE's error is mostly that of NH₃ and two alkanes, which it binds too weakly or not at all. In rev-vdW-DF2, 7 differences between them of over 0.2 eV (0.61 on average) were 25% off, and 100% had the right sign. So rev-vdW-DF2 missed our pass mark (0.2 eV and 25%, with differences under 50% off and 85% right in sign). Trends between faces are barely tested. No measured case had a halogen, a precursor or a large ligand, or was on Mo or a compound."], "this_network": {"fragments": 71, "steps": {"with a saddle": 90, "with no saddle on their lowest proposed path": 6, "with an estimated top": 8, "dropped, since a fragment of theirs falls apart by itself": 7}, "layers": 13}, "how_steps_are_given": "Each functional's list is the reaction energy and the barrier (electronic, in eV), and log10 of the rate constant per second at 200, 300 and 400 °C. All are for the bare face, and count from reactants that lie apart, so crowding changes them. A rate is the constant times each reactant's coverage, and a landing's is for one site at its dose's pressure. The bonds and the prefactor are rev-vdW-DF2's, and the prefactor goes with the electronic barrier at 300 °C. The lists of fastest steps rank only scissions, chosen transfers and desorption, and not additions or most other reverse steps, which may be faster.", "cycle": {"simulation": "rev-vdW-DF2's at 400 °C", "outcome": "no growth of Ir, with solid C favoured", "route": "A closed route for one unit of film, which doesn't run at any useful rate. It's pieced together from the commonest steps in any of that simulation's cycles, with a preference for taking up a co-reactant and for ordinary by-products.", "net": {"reaction": "Ir(acac)3(g) + 3/2 SiH(CH3)3(g) → Ir(s) + 3/2 SiH3OC(CH3)(CHC(CH3)(O))(g) + 3/2 Hacac(g) + 9/4 C2H4(g)", "electronic energy, and free energy at 200, 300 and 400 °C with each gas at 1 bar, in eV": {"rev-vdW-DF2": [2.66, 0.12, -0.34, -0.79], "r²SCAN+rVV10": [3.25, 0.71, 0.25, -0.2], "optB88-vdW": [2.85, 0.31, -0.14, -0.59], "RPBE": [2.25, -0.29, -0.74, -1.19]}, "agreement": "The functionals disagree on the sign at 300 °C, where they differ by up to 0.99 eV, or 269% of its mean size.", "by_other_methods": {"about": "Enthalpy at 298 K, partly from measurement. The gases and the solid's free atoms are in each method, in Gaussians, with rev-vdW-DF2's vibrations. The atoms condense by their elements' measured enthalpies of sublimation (CRC Handbook, 2000), and a compound forms from its elements in rev-vdW-DF2. It has no spin–orbit coupling, whose lowering of a heavy atom would put deposition further downhill. No rate or simulation uses it. Against the tabulated enthalpies of 12 reductions of gaseous halides and oxides by H₂, the mean absolute error was 0.46 eV (20% of the mean size) in ωB97M-V, 0.55 (23%) in ωB97M(2) and 0.35 (15%) in CCSD(T). So ωB97M-V missed our pass mark (0.5 eV and 15%). On the 26 reactions by which the slabs' methods were checked, the mean absolute error was 0.72 eV (21% of the mean size) in ωB97M-V, 0.85 (25%) in ωB97M(2) and 0.32 (9.4%) in CCSD(T). On the 3 that burn ligands, the mean absolute error was 1.68 eV (2.7% of the mean size) in ωB97M-V, 1.68 (2.7%) in ωB97M(2) and 0.32 (2.1%) in CCSD(T) (on the 1 that gave a value). No scored case had Rh or Ir.", "enthalpy_at_25_°C_eV": {"ωB97M-V": 2.7, "ωB97M(2)": 3.4}}}, "doses": [{"dose": "Ir(acac)3", "sum": "Ir(acac)3(g) + 6 CH* + 3/2 Si* → Ir(s) + 3/2 SiH3OC(CH3)(CHC(CH3)(O))(g) + 3/2 Hacac(g) + 6 C*", "steps": [{"step": "Ir(acac)3(g) → Ir(acac)3*", "rev-vdW-DF2": [-2.22, 0.0, 3.6, 3.5, 3.5], "r²SCAN+rVV10": [-3.06, 0.0, 3.6, 3.5, 3.5], "optB88-vdW": [-2.22, 0.0, 3.6, 3.5, 3.5], "RPBE": [1.53, 1.53, -22.2, -19.4, -17.3]}, {"step": "Ir(acac)3* → Ir(CH3C(O)CC(CH3)O)(acac)2* + H*", "rev-vdW-DF2": [-0.91, 0.5, 9.5, 10.2, 10.7], "r²SCAN+rVV10": [-1.14, 0.5, 9.6, 10.3, 10.8], "optB88-vdW": [-0.9, 0.57, 8.8, 9.6, 10.2], "RPBE": [0.07, 0.55, 9.0, 9.8, 10.4], "bonds_at_the_saddle": "C–H 1.54 Å", "log10_prefactor": 14.6}, {"step": "Ir(CH3C(O)CC(CH3)O)(acac)2* → Ir(acac)2* + CH3C(O)CC(CH3)O*", "rev-vdW-DF2": [-0.49, 0.66, 6.4, 7.6, 8.5], "r²SCAN+rVV10": [-0.49, 0.75, 5.4, 6.8, 7.8], "optB88-vdW": [-0.45, 0.67, 6.3, 7.6, 8.4], "RPBE": [-1.0, 0.49, 8.2, 9.1, 9.8], "bonds_at_the_saddle": "Ir–O 3.27 Å", "log10_prefactor": 13.4}, {"step": "CH* → C* + H*", "times": "6", "rev-vdW-DF2": [0.47, 1.1, 2.6, 4.5, 5.8], "r²SCAN+rVV10": [0.37, 1.05, 3.2, 4.9, 6.2], "optB88-vdW": [0.5, 1.9, 3.9, 5.3], "RPBE": [0.54, 1.9, 3.9, 5.3], "bonds_at_the_saddle": "C–H 1.53 Å", "log10_prefactor": 14.2}, {"step": "Ir(acac)2* + H* → Ir(acac)* + Hacac*", "note": "Its top is the highest of several saddles.", "rev-vdW-DF2": [-0.06, 0.94, 2.4, 4.2, 5.5], "r²SCAN+rVV10": [-0.02, 1.1, 0.8, 2.9, 4.4], "optB88-vdW": [0.15, 1.07, 1.1, 3.2, 4.6], "RPBE": [-0.24, 0.92, 2.7, 4.4, 5.7], "bonds_at_the_saddle": "Ir–O 2.69 Å, O–H 1.00 Å", "log10_prefactor": 12.5}, {"step": "Ir(acac)* → Ir* + acac*", "times": "1/2", "rev-vdW-DF2": [0.53, 1.24, 0.5, 2.8, 4.5], "r²SCAN+rVV10": [0.57, 1.3, -0.1, 2.3, 4.0], "optB88-vdW": [0.53, 1.15, 1.6, 3.7, 5.2], "RPBE": [0.72, 1.36, -0.7, 1.8, 3.6], "bonds_at_the_saddle": "Ir–O 2.53 Å", "log10_prefactor": 13.8}, {"step": "Ir(acac)* + H* → Ir* + Hacac*", "times": "1/2", "note": "Its top isn't a converged saddle, but is held where a learned potential's was.", "rev-vdW-DF2": [0.63, 1.62, -2.7, 0.3, 2.3], "r²SCAN+rVV10": [0.69, 1.82, -4.7, -1.5, 0.8], "optB88-vdW": [0.65, 1.55, -1.9, 0.8, 2.8], "RPBE": [0.87, 1.54, -1.8, 1.0, 3.0], "log10_prefactor": 14.5}, {"step": "Hacac* → Hacac(g)", "times": "3/2", "rev-vdW-DF2": [1.5, 1.5, 3.9, 6.5, 8.3], "r²SCAN+rVV10": [1.98, 1.98, -1.3, 2.2, 4.7], "optB88-vdW": [1.48, 1.48, 4.1, 6.7, 8.5], "RPBE": [-0.29, 0.0, 13.0, 13.1, 13.1], "log10_prefactor": 19.7}, {"step": "CH3C(O)CC(CH3)O* + H* → acac*", "rev-vdW-DF2": [0.39, 0.88, 3.5, 5.1, 6.2], "r²SCAN+rVV10": [0.48, 1.0, 2.2, 4.0, 5.3], "optB88-vdW": [0.36, 0.88, 3.6, 5.1, 6.2], "RPBE": [0.46, 0.79, 4.5, 5.9, 6.9], "bonds_at_the_saddle": "C–H 1.48 Å", "log10_prefactor": 12.8}, {"step": "Si* + H* → SiH*", "times": "3/2", "rev-vdW-DF2": [0.0, 0.69, 5.7, 7.0, 7.8], "r²SCAN+rVV10": [-0.02, 0.72, 5.4, 6.7, 7.6], "optB88-vdW": [-0.03, 0.68, 5.8, 7.0, 7.9], "RPBE": [-0.11, 0.64, 6.3, 7.4, 8.2], "bonds_at_the_saddle": "Si–H 1.54 Å", "log10_prefactor": 13.0}, {"step": "SiH* + H* → SiH2*", "times": "3/2", "note": "Its lowest proposed path had no saddle. Any further barrier is the height of a pose on that path over the lowest one.", "rev-vdW-DF2": [0.92, 0.92, 3.6, 5.4, 6.7], "r²SCAN+rVV10": [1.06, 1.06, 2.0, 4.1, 5.6], "optB88-vdW": [0.84, 0.84, 4.4, 6.0, 7.2], "RPBE": [0.83, 0.84, 4.5, 6.1, 7.3], "log10_prefactor": 13.4}, {"step": "SiH2* + H* → SiH3*", "times": "3/2", "note": "Its lowest proposed path had no saddle. Any further barrier is the height of a pose on that path over the lowest one.", "rev-vdW-DF2": [1.07, 1.07, 2.3, 4.4, 5.9], "r²SCAN+rVV10": [1.23, 1.23, 0.6, 3.0, 4.7], "optB88-vdW": [0.97, 0.97, 3.4, 5.3, 6.7], "RPBE": [0.97, 0.97, 3.4, 5.3, 6.7], "log10_prefactor": 13.8}, {"step": "acac* + SiH3* → SiH3OC(CH3)(CHC(CH3)(O))*", "times": "3/2", "note": "Its top isn't a converged saddle, but is held where a learned potential's was. In DFT further bonds parted beyond its top.", "rev-vdW-DF2": [0.54, -0.2, 2.1, 3.7], "r²SCAN+rVV10": [0.57, 1.42, -2.9, -0.1, 1.9], "optB88-vdW": [0.45, 1.01, 1.5, 3.6, 4.9], "RPBE": [0.64, 0.64, 5.2, 6.5, 7.5], "log10_prefactor": 12.4}, {"step": "SiH3OC(CH3)(CHC(CH3)(O))* → SiH3OC(CH3)(CHC(CH3)(O))(g)", "times": "3/2", "rev-vdW-DF2": [1.55, 1.55, 2.6, 5.4, 7.3], "r²SCAN+rVV10": [2.02, 2.02, -2.4, 1.2, 3.8], "optB88-vdW": [1.56, 1.56, 2.5, 5.3, 7.2], "RPBE": [-0.44, 0.0, 13.0, 13.1, 13.1], "log10_prefactor": 19.0}, {"step": "Ir* → Ir(s)", "reaction_energy_eV": {"rev-vdW-DF2": -1.83, "r²SCAN+rVV10": -1.93, "optB88-vdW": -1.73, "RPBE": -1.72}}]}, {"dose": "SiH(CH3)3", "sum": "3/2 SiH(CH3)3(g) + 6 C* → 9/4 C2H4(g) + 6 CH* + 3/2 Si*", "steps": [{"step": "SiH(CH3)3(g) → SiH(CH3)3*", "times": "3/2", "rev-vdW-DF2": [-0.43, 0.0, 5.0, 4.9, 4.9], "r²SCAN+rVV10": [-0.56, 0.0, 5.0, 4.9, 4.9], "optB88-vdW": [-0.55, 0.0, 5.0, 4.9, 4.9], "RPBE": [0.34, 0.34, -0.9, -0.1, 0.5]}, {"step": "SiH(CH3)3* → Si(CH3)3* + H*, with no saddle by assumption", "times": "3/2", "note": "Many starts of SiH(CH3)3* fell apart as they relaxed on the learned potential PET-MAD, so the simulation lets it split and rejoin with no saddle, beside any path that has one. DFT didn't test that.", "reaction_energy_eV": {"rev-vdW-DF2": -1.47, "r²SCAN+rVV10": -1.7, "optB88-vdW": -1.39, "RPBE": -1.08}}, {"step": "Si(CH3)3* → Si(CH3)2* + CH3*", "times": "3/2", "rev-vdW-DF2": [-0.51, 0.27, 9.9, 10.4, 10.7], "r²SCAN+rVV10": [-0.58, 0.2, 10.6, 10.9, 11.2], "optB88-vdW": [-0.41, 0.39, 8.6, 9.3, 9.8], "RPBE": [-0.42, 0.45, 7.9, 8.7, 9.3], "bonds_at_the_saddle": "Si–C 2.04 Å", "log10_prefactor": 12.7}, {"step": "Si(CH3)2* → SiCH3* + CH3*", "times": "3/2", "rev-vdW-DF2": [-0.41, 0.21, 9.6, 10.0, 10.3], "r²SCAN+rVV10": [-0.49, 0.12, 10.6, 10.8, 11.0], "optB88-vdW": [-0.36, 0.31, 8.6, 9.2, 9.6], "RPBE": [-0.35, 0.33, 8.3, 8.9, 9.4], "bonds_at_the_saddle": "Si–C 2.09 Å", "log10_prefactor": 11.9}, {"step": "SiCH3* → CH3* + Si*", "times": "3/2", "rev-vdW-DF2": [0.75, 1.47, -2.6, 0.0, 1.9], "r²SCAN+rVV10": [0.84, 1.58, -3.8, -0.9, 1.1], "optB88-vdW": [0.74, 1.5, -3.0, -0.2, 1.7], "RPBE": [1.02, 1.72, -5.3, -2.2, 0.0], "bonds_at_the_saddle": "C–Si 2.18 Å", "log10_prefactor": 12.9}, {"step": "CH3* → CH2* + H*", "times": "9/2", "rev-vdW-DF2": [-0.09, 0.31, 9.7, 10.1, 10.3], "r²SCAN+rVV10": [-0.17, 0.24, 10.5, 10.7, 10.9], "optB88-vdW": [0.0, 0.43, 8.5, 9.1, 9.5], "RPBE": [0.06, 0.45, 8.2, 8.9, 9.3], "bonds_at_the_saddle": "C–H 1.51 Å", "log10_prefactor": 12.8}, {"step": "CH2* → CH* + H*", "times": "9/2", "rev-vdW-DF2": [-0.74, 0.07, 12.2, 12.3, 12.4], "r²SCAN+rVV10": [-0.85, 0.06, 12.4, 12.4, 12.5], "optB88-vdW": [-0.67, 0.11, 11.9, 12.0, 12.1], "RPBE": [-0.67, 0.1, 11.9, 12.0, 12.2], "bonds_at_the_saddle": "C–H 1.13 Å", "log10_prefactor": 13.0}, {"step": "C* + H* → CH*", "times": "15/4", "rev-vdW-DF2": [-0.47, 0.63, 6.5, 7.6, 8.4], "r²SCAN+rVV10": [-0.37, 0.68, 6.0, 7.2, 8.1], "optB88-vdW": [-0.5, 0.66, 6.2, 7.3, 8.2], "RPBE": [-0.54, 0.62, 6.6, 7.7, 8.5], "bonds_at_the_saddle": "C–H 1.53 Å", "log10_prefactor": 13.2}, {"step": "CH* + C* → CHC*", "times": "9/4", "rev-vdW-DF2": [0.72, -2.3, 0.4, 2.3], "r²SCAN+rVV10": [0.79, 1.53, -3.2, -0.4, 1.6], "optB88-vdW": [0.68, 1.41, -2.0, 0.6, 2.5], "RPBE": [0.65, 1.41, -2.0, 0.7, 2.5], "bonds_at_the_saddle": "C–C 2.29 Å", "log10_prefactor": 13.0}, {"step": "CHC* + H* → CH2C*", "times": "9/4", "rev-vdW-DF2": [-0.66, 0.78, 5.0, 6.4, 7.3], "r²SCAN+rVV10": [-0.58, 0.89, 3.8, 5.4, 6.5], "optB88-vdW": [-0.72, 0.78, 4.9, 6.3, 7.3], "RPBE": [-0.75, 0.8, 4.7, 6.1, 7.1], "bonds_at_the_saddle": "C–H 1.60 Å", "log10_prefactor": 13.2}, {"step": "CH2C* + H* → CH2CH*", "times": "9/4", "rev-vdW-DF2": [0.45, 0.62, 6.2, 7.3, 8.1], "r²SCAN+rVV10": [0.6, 0.64, 5.5, 6.8, 7.7], "optB88-vdW": [0.39, 0.65, 6.0, 7.1, 8.0], "RPBE": [0.42, 0.62, 6.3, 7.4, 8.2], "bonds_at_the_saddle": "C–H 1.39 Å", "log10_prefactor": 12.8}, {"step": "CH2CH* + H* → C2H4*", "times": "9/4", "rev-vdW-DF2": [0.17, 0.45, 8.0, 8.8, 9.4], "r²SCAN+rVV10": [0.25, 0.45, 8.0, 8.8, 9.4], "optB88-vdW": [0.08, 0.48, 7.6, 8.5, 9.2], "RPBE": [0.06, 0.45, 8.0, 8.8, 9.4], "bonds_at_the_saddle": "C–H 1.48 Å", "log10_prefactor": 12.7}, {"step": "C2H4* → C2H4(g)", "times": "9/4", "rev-vdW-DF2": [1.39, 1.39, 2.7, 5.1, 6.8], "r²SCAN+rVV10": [1.6, 1.6, 0.4, 3.2, 5.2], "optB88-vdW": [1.35, 1.35, 3.1, 5.5, 7.1], "RPBE": [0.61, 0.61, 11.0, 12.0, 12.7], "log10_prefactor": 17.3}]}]}, "competing_reactions": {"fastest_steps_of_each_reactant_and_ligand": {"Ir(acac)3*": [{"step": "Ir(acac)3* → Ir(CH3C(O)CC(CH3)O)(acac)2* + H*", "values": "as above"}, {"step": "Ir(acac)3* → Ir(acac)3(g)", "rev-vdW-DF2": [2.22, 2.22, -1.2, 3.0, 5.9], "r²SCAN+rVV10": [3.06, 3.06, -10.1, -4.4, -0.3], "optB88-vdW": [2.22, 2.22, -1.2, 3.0, 5.9], "RPBE": [-1.53, 0.0, 13.0, 13.1, 13.1], "log10_prefactor": 22.5}, {"step": "Ir(acac)3* + H* → Ir(acac)2* + Hacac*", "note": "Its top isn't a converged saddle, but is held where a learned potential's was.", "rev-vdW-DF2": [-0.9, -0.5, 2.1, 3.9], "r²SCAN+rVV10": [-1.02, -0.5, 2.0, 3.8], "optB88-vdW": [-0.87, 1.56, -1.8, 1.0, 2.9], "RPBE": [-0.32, 2.11, -7.6, -3.8, -1.2], "log10_prefactor": 14.7}], "SiH(CH3)3*": [{"step": "SiH(CH3)3* → Si(CH3)3* + H*, with no saddle by assumption", "values": "as above"}, {"step": "SiH(CH3)3* → SiH(CH3)3(g)", "rev-vdW-DF2": [0.43, 0.43, 10.6, 11.3, 11.8], "r²SCAN+rVV10": [0.56, 0.56, 9.2, 10.2, 10.8], "optB88-vdW": [0.55, 0.55, 9.4, 10.3, 10.9], "RPBE": [-0.34, 0.0, 13.0, 13.1, 13.1], "log10_prefactor": 15.1}, {"step": "SiH(CH3)3* → Si(CH3)3* + H*", "note": "Its top isn't a converged saddle, but is held where a learned potential's was.", "rev-vdW-DF2": [-1.47, 0.16, 10.6, 10.9, 11.1], "r²SCAN+rVV10": [-1.7, 0.15, 10.6, 10.9, 11.1], "optB88-vdW": [-1.39, 0.17, 10.4, 10.7, 11.0], "RPBE": [-1.08, 0.1, 11.1, 11.3, 11.5], "log10_prefactor": 12.2}], "acac*": [{"step": "acac* → CH3C(O)CC(CH3)O* + H*", "rev-vdW-DF2": [-0.39, 0.5, 9.4, 10.2, 10.7], "r²SCAN+rVV10": [-0.48, 0.52, 9.2, 10.0, 10.5], "optB88-vdW": [-0.36, 0.51, 9.2, 10.0, 10.6], "RPBE": [-0.46, 0.32, 11.2, 11.7, 12.0], "bonds_at_the_saddle": "C–H 1.48 Å", "log10_prefactor": 14.5}, {"step": "acac* → CH3C(CH)O* + CH3CO*", "rev-vdW-DF2": [-0.71, 0.39, 9.1, 9.8, 10.3], "r²SCAN+rVV10": [-0.8, 0.41, 9.0, 9.7, 10.2], "optB88-vdW": [-0.7, 0.37, 9.3, 10.0, 10.4], "RPBE": [-0.94, 0.36, 9.5, 10.1, 10.6], "bonds_at_the_saddle": "C–C 2.10 Å", "log10_prefactor": 13.2}]}, "the_precursor_alone": {"about": "One dose and purge of the precursor on the clean face at 400 °C, in rev-vdW-DF2's simulation.", "gases_given_off_less_taken_up_per_nm2": {"H2(g)": 4.9, "CO(g)": 2.9, "Ir(acac)3(g)": -0.48}, "left_on_each_nm2": {"C*": 4.0, "CH*": 0.16}, "one_of_its_routes": "Ir(acac)3(g) → Ir(s) + 6 CO(g) + 21/2 H2(g) + 9 C*", "steps": [{"step": "Ir(acac)3(g) → Ir(acac)3*", "values": "as above"}, {"step": "Ir(acac)3* → Ir(CH3C(O)CC(CH3)O)(acac)2* + H*", "values": "as above"}, {"step": "Ir(CH3C(O)CC(CH3)O)(acac)2* → Ir(acac)2* + CH3C(O)CC(CH3)O*", "values": "as above"}, {"step": "Ir(acac)2* → Ir(CH3C(O)CC(CH3)O)(acac)* + H*", "rev-vdW-DF2": [-0.8, 0.57, 8.1, 8.8, 9.3], "r²SCAN+rVV10": [-0.83, 0.56, 8.3, 8.9, 9.4], "optB88-vdW": [-0.54, 0.87, 5.0, 6.2, 7.1], "RPBE": [-0.56, 1.08, 2.8, 4.4, 5.5], "bonds_at_the_saddle": "C–H 1.50 Å", "log10_prefactor": 13.9}, {"step": "Ir(CH3C(O)CC(CH3)O)(acac)* → Ir(acac)* + CH3C(O)CC(CH3)O*", "rev-vdW-DF2": [0.24, 0.96, 4.0, 5.8, 7.1], "r²SCAN+rVV10": [0.2, 0.96, 4.0, 5.8, 7.1], "optB88-vdW": [0.21, 0.89, 4.7, 6.5, 7.6], "RPBE": [-0.28, 0.7, 6.8, 8.2, 9.1], "bonds_at_the_saddle": "Ir–O 2.69 Å", "log10_prefactor": 14.3}, {"step": "Ir(acac)* → Ir(CH3C(O)CC(CH3)O)* + H*", "rev-vdW-DF2": [-0.18, 0.9, 5.1, 6.5, 7.6], "r²SCAN+rVV10": [-0.25, 0.91, 4.9, 6.4, 7.5], "optB88-vdW": [-0.1, 0.95, 4.4, 6.0, 7.2], "RPBE": [0.08, 1.09, 3.0, 4.9, 6.1], "bonds_at_the_saddle": "C–H 1.50 Å", "log10_prefactor": 14.4}, {"step": "Ir(CH3C(O)CC(CH3)O)* → Ir* + CH3C(O)CC(CH3)O*", "rev-vdW-DF2": [0.32, 0.93, 3.7, 5.5, 6.7], "r²SCAN+rVV10": [0.33, 0.97, 3.3, 5.1, 6.4], "optB88-vdW": [0.27, 0.83, 4.8, 6.3, 7.4], "RPBE": [0.18, 0.78, 5.3, 6.7, 7.8], "bonds_at_the_saddle": "Ir–O 2.68 Å", "log10_prefactor": 13.6}, {"step": "CH3C(O)CC(CH3)O* → CH3C(C)O* + CH3CO*", "times": "3", "rev-vdW-DF2": [-0.19, 0.73, 5.0, 6.3, 7.1], "r²SCAN+rVV10": [-0.17, 0.74, 4.9, 6.2, 7.1], "optB88-vdW": [-0.17, 0.83, 4.0, 5.4, 6.4], "RPBE": [-0.48, 0.88, 3.5, 5.0, 6.0], "bonds_at_the_saddle": "C–C 1.90 Å", "log10_prefactor": 12.7}, {"step": "CH3C(C)O* → CH3CO* + C*", "times": "3", "rev-vdW-DF2": [-0.16, 0.63, 5.1, 6.3, 7.0], "r²SCAN+rVV10": [-0.36, 0.52, 6.3, 7.2, 7.8], "optB88-vdW": [-0.11, 0.71, 4.3, 5.6, 6.5], "RPBE": [0.12, 0.95, 1.7, 3.4, 4.6], "bonds_at_the_saddle": "C–C 1.96 Å", "log10_prefactor": 11.8}, {"step": "CH3CO* → CH2CO* + H*", "times": "6", "rev-vdW-DF2": [0.23, 0.95, 3.2, 4.7, 5.8], "r²SCAN+rVV10": [0.11, 0.88, 3.9, 5.4, 6.4], "optB88-vdW": [0.33, 1.08, 1.8, 3.5, 4.8], "RPBE": [0.49, 1.19, 0.6, 2.6, 4.0], "bonds_at_the_saddle": "C–H 1.48 Å", "log10_prefactor": 13.1}, {"step": "CH2CO* → CHCO* + H*", "times": "6", "rev-vdW-DF2": [-0.23, 0.38, 10.8, 11.3, 11.7], "r²SCAN+rVV10": [-0.17, 0.45, 10.1, 10.7, 11.2], "optB88-vdW": [-0.22, 0.42, 10.3, 10.9, 11.4], "RPBE": [-0.35, 0.26, 12.1, 12.4, 12.6], "bonds_at_the_saddle": "C–H 1.43 Å", "log10_prefactor": 14.7}, {"step": "CHCO* → CO* + CH*", "times": "6", "rev-vdW-DF2": [-1.31, 0.41, 9.4, 10.1, 10.6], "r²SCAN+rVV10": [-1.49, 0.37, 9.9, 10.5, 10.9], "optB88-vdW": [-1.3, 0.44, 9.2, 9.9, 10.4], "RPBE": [-1.37, 0.39, 9.6, 10.3, 10.8], "bonds_at_the_saddle": "C–C 1.66 Å", "log10_prefactor": 13.7}, {"step": "CO* → CO(g)", "times": "6", "rev-vdW-DF2": [2.18, 2.18, -6.5, -2.7, 0.0], "r²SCAN+rVV10": [2.43, 2.43, -9.2, -4.8, -1.8], "optB88-vdW": [2.13, 2.13, -6.0, -2.3, 0.4], "RPBE": [1.8, 1.8, -2.5, 0.7, 2.9], "log10_prefactor": 16.5}, {"step": "CH* → C* + H*", "times": "6", "values": "as above"}, {"step": "2 H* → H2*", "times": "21/2", "rev-vdW-DF2": [0.96, 1.01, 4.0, 6.0, 7.3], "r²SCAN+rVV10": [1.18, 1.19, 2.2, 4.4, 6.0], "optB88-vdW": [0.88, 0.95, 4.7, 6.5, 7.8], "RPBE": [0.77, 0.93, 4.9, 6.7, 7.9], "bonds_at_the_saddle": "H–H 0.76 Å", "log10_prefactor": 14.9}, {"step": "H2* → H2(g)", "times": "21/2", "rev-vdW-DF2": [0.05, 0.05, 11.1, 11.0, 11.0], "r²SCAN+rVV10": [0.06, 0.06, 11.0, 10.9, 10.9], "optB88-vdW": [0.06, 0.06, 11.0, 10.9, 10.9], "RPBE": [-0.02, 0.0, 11.8, 11.6, 11.5], "log10_prefactor": 11.4}, {"step": "Ir* → Ir(s)", "values": "as above"}]}, "by_thermodynamics": {"about": "Each reactant's most favourable overall reaction by itself or with the film, whatever its rate, among the calculated solids and this network's gases, by rev-vdW-DF2's free energy at 300 °C.", "Ir(acac)3": {"reaction": "Ir(acac)3(g) → Ir(s) + 27/4 C(s) + 3 CO2(g) + 21/4 CH4(g)", "electronic energy, and free energy at 200, 300 and 400 °C with each gas at 1 bar, in eV": {"rev-vdW-DF2": [-4.68, -9.81, -10.78, -11.72], "r²SCAN+rVV10": [-4.52, -9.65, -10.61, -11.55], "optB88-vdW": [-4.56, -9.69, -10.65, -11.59], "RPBE": [-5.51, -10.64, -11.61, -12.55]}, "agreement": "The functionals agree on the sign at 300 °C, where they differ by up to 1.00 eV, or 9% of its mean size."}, "SiH(CH3)3": {"reaction": "3 Ir(s) + SiH(CH3)3(g) → Ir3Si(s) + 1/2 C(s) + 5/2 CH4(g)", "electronic energy, and free energy at 200, 300 and 400 °C with each gas at 1 bar, in eV": {"rev-vdW-DF2": [-1.83, -2.56, -2.71, -2.85], "r²SCAN+rVV10": [-1.91, -2.64, -2.79, -2.94], "optB88-vdW": [-1.65, -2.38, -2.53, -2.67], "RPBE": [-1.81, -2.54, -2.69, -2.83]}, "agreement": "The functionals agree on the sign at 300 °C, where they differ by up to 0.26 eV, or 10% of its mean size."}}, "decomposition_in_the_gas": {"method": "Single points in Gaussian bases in our DFT code, on PBE0-D3(BJ) structures, for the single steps that a search with the learned potential OrbMol-v2 found likeliest. Saddles have transition-state theory's rates, and bonds that break without one a ceiling, from rejoining at every collision. The rates are for 10 Pa of the vapour in 100 Pa of N2, and are forward ones alone, so less is lost where the products rejoin. Surfaces, chains and routes of several steps aren't counted, and can be far faster. Against 5 measured rates of silanes' and aluminium alkyls' eliminations at high pressure, the rates were off by a mean factor of 18.1 in ωB97M-V, 19.8 in PBE0-D3(BJ) and 86.0 in r²SCAN-D4. As free-energy barriers, in ωB97M-V, 8 differences between them of over 0.2 eV (0.68 on average) were 29% off, and 100% had the right sign. So ωB97M-V missed our pass mark (tenfold, with differences under 50% off and 85% right in sign). No transition metal's rate was checked, nor the slowing at low pressure. These rates aren't in the simulation.", "Ir(acac)3": {"fastest_at_400_°C": "Ir(acac)3 → Ir(acac)2 + acac", "log10 of a ceiling on the calculated channels' forward rate per second at 200, 300 and 400 °C": {"ωB97M-V": [-12.3, -6.2, -2.0], "PBE0-D3(BJ)": [-11.5, -5.6, -1.4], "r²SCAN-D4": [-12.6, -6.5, -2.2], "ωB97M(2)": [-14.3, -7.9, -3.4]}}, "SiH(CH3)3": {"fastest_at_400_°C": "SiH(CH3)3 → Si(CH3)2 + CH4", "log10 of the calculated channels' forward rate per second at 200, 300 and 400 °C": {"ωB97M-V": [-21.5, -15.3, -10.8], "PBE0-D3(BJ)": [-20.0, -14.0, -9.5], "r²SCAN-D4": [-19.3, -13.0, -8.4], "ωB97M(2)": [-22.0, -15.7, -11.0], "CCSD(T)": [-21.1, -14.9, -10.3]}}}}, "simulated_growth": {"about": "Simulated every 25 °C. Growth is the metal's atoms a nm² in the last cycle, and counts from 0.15. It's unlimited, as in chemical vapour deposition, if it's over 30 or if a dose of the precursor by itself still deposits over a quarter as much after 200 to 1,900 s of it, on the shared steps, which lack any traps or routes that this cycle's add. That deposit may then still be changing, by tenfold or more. What one reactant deposits otherwise is named at about that share, and etching is a net loss of the metal. Such rates assume an endless supply of gas. Self-limited growth needn't be saturated, since the cycle may clear the residues that stop a reactant by itself. A window is where growth is self-limited, the metal's share of the deposit is within 9 at.% of the film's, the precursor doesn't go on depositing with its residues, and no foreign solid is named. One is named only if it's favoured at the end of every dose (in unlimited growth, of the precursor's), among the elements and the incomplete set of compounds, nearly all binary, that were calculated. The face also has to hold over one atom a nm² of each of its foreign elements, even if only in whole ligands, so a solid may be favoured within a window too. Of several, the one that gains most for each of its atoms is named, though another may be more stable. All four functionals put every checked deposition from a halide, a carbonyl or RuO4 too far uphill, by about half of its enthalpy's mean size, so a lack of growth, or etching, may be false even where they agree.", "doubt": "The precursor's carbon has no sink in the model's main runs, so any that stays shuts the face, and limits the growth by assumption. A lack of deposition by the precursor alone, or a window's upper end, is therefore no sign that it's stable. In the other limit, if its carbon can also become graphite with no barrier, which may be too easy, the precursor alone first goes on depositing at 225 °C in rev-vdW-DF2. Only bare C atoms and chains become graphite, so any other fragments can jam the face, and delay that by over 100 K.", "rev-vdW-DF2": {"outcomes": {"50 to 650 °C": "no growth of Ir, with solid C favoured"}, "°C": [100, 150, 200, 250, 300, 350, 400], "Ir in a cycle": [0, 0, 0, 0, 0, 0, 0], "Ir from the precursor alone, with no sink for its carbon": [0, 0, 0, 0, 0, 0, 0], "Ir from the precursor alone, if its residues can form solids, and its carbon graphite, with no barrier": [0, 0, 0.04, 0.46, 3.3, 21, 100], "C left in broken ligands by its first dose": [14, 13, 11, 7.3, 5.6, 4.8, 4.3], "at_400_°C_where_the_cycles_give_no_growth": {"left_on_each_nm2": {"Si*": 11, "C*": 4.0, "C2*": 0.96, "CH*": 0.083}, "most_limiting_step": "Ir(acac)3* → Ir(CH3C(O)CC(CH3)O)(acac)2* + H*, in the dose and purge of Ir(acac)3. Its barrier on the bare face is 0.50 eV. Made ten times faster both ways, it raises the growth a few cycles later from 6.6e-06 to 6.3e-05, the most of 21 tried that pile up no residue. Over the last 20 of 200 more cycles the mean growth is 6.3e-05 with that haste, and 6.7e-06 without."}}, "r²SCAN+rVV10": {"outcomes": {"50 to 650 °C": "no growth of Ir, with solid C favoured"}, "°C": [100, 150, 200, 250, 300, 350, 400], "Ir in a cycle": [0, 0, 0, 0, 0, 0, 0], "Ir from the precursor alone, with no sink for its carbon": [0, 0, 0, 0, 0, 0, 0], "Ir from the precursor alone, if its residues can form solids, and its carbon graphite, with no barrier": [0, 0, 0.011, 0.15, 1.3, 10, 66], "C left in broken ligands by its first dose": [14, 14, 11, 8.3, 7.1, 7.4, 6.6], "at_400_°C_where_the_cycles_give_no_growth": {"left_on_each_nm2": {"Si*": 9.9, "C*": 3.5, "C2*": 1.7, "CH*": 0.35}, "most_limiting_step": "None was found within a few cycles, but making C2H2* → C2H2(g) ten times faster both ways helps later. Over the last 20 of 200 more cycles the mean growth is 0.0006 with that haste, and 0.00013 without. No other step was followed so long."}}, "optB88-vdW": {"outcomes": {"50 to 650 °C": "no growth of Ir, with solid C favoured"}, "°C": [100, 150, 200, 250, 300, 350, 400], "Ir in a cycle": [0, 0, 0, 0, 0, 0, 0], "Ir from the precursor alone, with no sink for its carbon": [0, 0, 0, 0, 0, 0, 0], "Ir from the precursor alone, if its residues can form solids, and its carbon graphite, with no barrier": [0, 0, 0.055, 0.58, 4.2, 26, 120], "C left in broken ligands by its first dose": [14, 13, 12, 9.1, 7.1, 5.4, 4.2], "at_400_°C_where_the_cycles_give_no_growth": {"left_on_each_nm2": {"Si*": 10, "C*": 4.1, "C2*": 0.32}, "most_limiting_step": "Ir(acac)3* → Ir(CH3C(O)CC(CH3)O)(acac)2* + H*, in the dose and purge of Ir(acac)3. Its barrier on the bare face is 0.57 eV. Made ten times faster both ways, it raises the growth a few cycles later from 2.3e-05 to 0.00023, the most of 23 tried that pile up no residue. Over the last 20 of 200 more cycles the mean growth is 0.00021 with that haste, and 2.3e-05 without."}}, "RPBE": {"outcomes": {"50 to 650 °C": "no growth of Ir, with solid C favoured"}, "°C": [100, 150, 200, 250, 300, 350, 400], "Ir in a cycle": [0, 0, 0, 0, 0, 0, 0], "Ir from the precursor alone, with no sink for its carbon": [0, 0, 0, 0, 0, 0, 0], "Ir from the precursor alone, if its residues can form solids, and its carbon graphite, with no barrier": [0, 0, 0, 0, 0, 0, 0], "C left in broken ligands by its first dose": [0, 0, 0, 0, 0, 0, 0], "at_400_°C_where_the_cycles_give_no_growth": {"left_on_each_nm2": {"Si*": 8.8, "C*": 3.9}}}, "rev-vdW-DF2, if every adsorbate crowds every other": {"50 to 350 °C": "no growth of Ir, with solid C favoured", "375 to 650 °C": "no growth of Ir, with solid IrSi favoured"}}, "one_simulated_cycle": {"about": "Cycle 100 of rev-vdW-DF2's simulation at 400 °C, on each nm². Only the largest amounts are given.", "doses": [{"dose": "Ir(acac)3", "gases_given_off_less_taken_up": {}, "left_after_its_purge": {"Si*": 11, "C*": 4.0, "C2*": 0.96, "CH*": 0.081}}, {"dose": "SiH(CH3)3", "gases_given_off_less_taken_up": {}, "left_after_its_purge": {"Si*": 11, "C*": 4.0, "C2*": 0.96, "CH*": 0.083}}]}, "simulated_window_up_to_400_°C": {"rev-vdW-DF2": "none", "r²SCAN+rVV10": "none", "optB88-vdW": "none", "RPBE": "none", "agreement": "No functional has one.", "rev-vdW-DF2, if every adsorbate crowds every other": "none"}}